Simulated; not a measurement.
{"formula": "CsPTeSe3", "space_group": "C2/m", "property": "Bader charges", "method": {"name": "r²SCAN+rVV10, with Bader's analysis of the density", "program": "our DFT code", "known_error": "In our tests on over 100 crystals, our DFT code's and VASP's mean charges of an element differed by 0.01 e in the median, and by about 0.3 e at most, in perchlorates, where our DFT code's match a calculation with all the electrons."}, "notes": ["Sites are numbered by element in the order of the structure's list, and are given only where an element's atoms differ by 0.05 e or more.", "A Bader charge is not an oxidation state: in a salt it's usually smaller, and in an alloy it also counts how the atoms share the space.", "Our own script averages the atoms' charges, and gives any maximum of the density on a bond between two like atoms of a non-metal or metalloid to those atoms.", "The values leave out spin–orbit coupling."], "caution": "The crystal's structure or ground state is in some doubt; see the notes after the results.", "structure": {"cell": {"a": 12.668, "b": 7.377, "c": 8.945, "beta": 113.81}, "sites": [["Cs", "4i", 0.1897, 0, 0.7619], ["P", "4i", 0.4806, 0, 0.366], ["Te", "4g", 0, 0.2995, 0], ["Se", "4i", 0.2983, 0, 0.2284], ["Se", "8j", 0.0814, 0.2647, 0.3393]], "relaxed_in": "r²SCAN+rVV10", "starting_structure": "a calculated one from the Alexandria database"}, "values": {"mean_charges_e": {"Cs": 0.8, "P": 0.42, "Te": 0.16, "Se": -0.46}, "charges_of_unlike_sites_e": {"Se1": -0.51, "Se2": -0.44}, "mean_basin_volumes_Å3": {"Cs": 36.9, "P": 14.6, "Te": 37.6, "Se": 34.0}}, "ground_state": {"method": "r²SCAN+rVV10", "program": "our DFT code", "energy_above_hull_meV_per_atom": 10, "magnetic_order": "none"}, "notes_on_the_results": {"notes": ["The remaining notes are on the crystal's structure and ground state.", "In r²SCAN+rVV10, a gap as narrow as this crystal's is often half the real one, or less."]}, "run_times": {"this_property": ["Our DFT code, r²SCAN+rVV10 single point with Bader charges (12 atoms, 100 k-points): 23 s on 16 vCPUs (Intel Xeon)."]}}